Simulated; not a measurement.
{"formula": "LaMg2GaSn", "space_group": "I4mm", "property": "Mössbauer parameters", "of": {"nucleus": "119Sn"}, "method": {"name": "r²SCAN", "program": "dft", "known_error": "In our tests its isomer shifts missed 27 measured ones by 0.12 mm/s on average, and its splittings were typically a quarter off, and too large for tin(II)."}, "notes": ["The parameters are for atoms at rest. Velocities are for the γ ray of 23.87 keV. The splitting has the sign of eQVzz, for the excited level's tabulated quadrupole moment Q of −132 mb (Stone, IAEA, INDC(NDS)-0833, 2021).", "The isomer shift is against CaSnO₃ or SnO₂, from the density at the nucleus by a straight line that is fitted to the measured shifts of 27 sites. How well it ranks similar crystals hasn't been tested.", "Spin–orbit coupling is left out, which can move the gradients at and beside Sn. In our tests it moved some heavy elements' by next to nothing, and Bi's in Bi₂Se₃ by over half."], "values": {"sites": {"Sn": {"isomer_shift_mm_per_s": 1.85, "quadrupole_splitting_mm_per_s": -0.88, "Vzz_1e21_V_per_m2": 10.6, "asymmetry": 0, "Vzz_axis": "along c (towards a neighbouring Ga)"}}}, "structure": {"cell": {"a": 4.516, "c": 12.128}, "sites": [["La", "2a", 0, 0, 0], ["Mg", "4b", 0, 0.5, 0.2394], ["Ga", "2a", 0, 0, 0.6109], ["Sn", "2a", 0, 0, 0.3919]], "relaxed_in": "r²SCAN", "starting_structure": "a calculated one from the Open Quantum Materials Database"}, "ground_state": {"method": "r²SCAN", "program": "dft", "energy_above_hull_meV_per_atom": 20, "magnetic_order": "none"}, "notes_on_the_results": {"notes": ["By Löwdin's projections, Sn's valence shell holds 1.46 s and 3.60 p electrons, of which the p orbital along the axis of Vzz holds 1.09 electrons, and the two across it 1.25 each on average. These counts move charge from anions to cations, so they compare only between sites with like neighbours, and to about 0.03 electron. In our tests an imbalance of under 0.2 electron followed the gradient poorly. In a few test crystals an s electron was worth about +3.6 mm/s of shift, and a p electron −0.4."]}, "run_times": {"this_property": ["r²SCAN single point with electric field gradients, 2 runs (5 atoms): 24 s (1,600 k-points) and 41 s (3,200 k-points) on 4 vCPUs (AMD EPYC).", "r²SCAN single point (5 atoms, 800 k-points): 19 s on 4 vCPUs (AMD EPYC).", "Together these used 5.6 vCPU-minutes."]}}